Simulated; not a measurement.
{"formula": "MgMn2Pt3", "space_group": "P4/mmm", "property": "altermagnetism and spin splitting", "method": {"name": "r²SCAN", "program": "dft", "known_error": "Its classing of a given order agreed with a second analysis for all 137 antiferromagnets in our tests, so it is as sure as the calculated order and structure."}, "notes": ["In the calculated order, spins are opposed in all of the Mn–Mn pairs at 2.88 Å and in none at 3.61 Å. The real crystal's pattern can be another.", "The values leave out spin–orbit coupling.", "The remaining notes are on the crystal's structure and ground state.", "r²SCAN can give a metal moments that are too large, or that the real one lacks, and can choose the wrong order.", "r²SCAN's large moments on Mn made several metals' volumes over 5% too large in our tests."], "values": {"is_altermagnet": false, "largest_spin_moment_within_a_sphere_μB": 4.05}, "structure": {"cell": {"a": 2.88, "c": 10.839}, "sites": [["Mg", "1a", 0, 0, 0], ["Mn", "2g", 0, 0, 0.3334], ["Pt", "1d", 0.5, 0.5, 0.5], ["Pt", "2h", 0.5, 0.5, 0.1703]], "relaxed_in": "r²SCAN", "starting_structure": "a calculated one from the Alexandria database"}, "ground_state": {"method": "r²SCAN", "program": "dft", "energy_above_hull_meV_per_atom": 18, "magnetic_order": "antiferromagnetic"}, "notes_on_the_results": {"notes": ["It isn't an altermagnet, since a translation takes one spin's atoms to the other's, which makes the two spins' bands the same at every k-point. None of the orders that were searched is one."]}}